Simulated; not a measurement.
{"subject": "A step of wet etching: the Si–O bond of Si(OH)₂–O in the ring Si(OH)₂O(SiH₂O), attacked in water by H₂F₃⁻, with 3 further water molecules", "context": "The cluster is a free molecule that stands for one site of strained SiO₂, with no lattice to hold it. The etchant is met in concentrated HF. Clusters and etchants are crossed systematically, so this needn't be a workable etch, and one step's rate isn't a film's etch rate.", "cluster_smiles": "O[Si:1]1(O)O[SiH2][O:2]1", "etchant_smiles": "[F-:3].F.F", "numbered_atoms": "1 is the centre, 2 leaves it, and 3 or an atom like it attacks. Protons on N, O, S and halogens are free to move, so the names are of the starting forms.", "total_charge": -1, "method": {"search": "A learned potential (OrbMol-v2), with a correction for the solvent that we fitted to DFT, searched at random for the complexes, intermediates and saddles, with protons passing directly or by way of the other molecules. It kept only paths on which the named etchant breaks the named bond, though a water may bind the centre too, and which leave the cluster's other bonds whole. So an attack by another of the molecules, on another bond or on a capping group may be faster. Most of that search ran on a quicker network that we taught to copy the potential, which then refined the lowest. All structures are closed shells, so no path by way of radicals, or of the solid's own electrons and holes, was searched.", "structures_and_vibrations": "B3LYP-D4 in PySCF, in a C-PCM continuum of water with SMD's radii (but at least 2 Å for metals), then converged the lowest candidates, followed each saddle downhill to both its ends by relaxations in short steps, and gave the vibrations, by differences of its forces. Its basis is def2-SVP on H to F, and def2-TZVP on heavier atoms without the main groups' f functions, with diffuse functions on N, chalcogens and halogens. Every structure, vibration and energy here is from DFT or beyond. ", "energies": "Final energies are single points by PySCF, in the def2-TZVPD basis with density fitting, in SMD's continuum of water at 25 °C, with SMD18's radii for Br and I and at least 2 Å for each metal. Elements past Kr have def2's scalar-relativistic core potentials, and there is no other relativity, no spin–orbit coupling and no counterpoise correction. The second continuum is C-PCM, with 1.2 times the van der Waals radii (1.32 Å for H, and at least 2.4 Å for metals) and no surface tensions. The values in a vacuum are on the same structures. There most ions with two or more negative charges don't bind their last electrons, which only the basis holds in. CCSD(T) is a composite estimate of its basis limit in a vacuum, with ωB97M-V's solvation energy added: Hartree–Fock in quadruple zeta, MP2's correlation extrapolated from triple and quadruple zeta (both by PySCF), and Psi4's DLPNO-CCSD(T) less its local MP2 in triple zeta, with its normal cut-offs, but for a tight one on pairs and looser ones on triples. The bases are jun-cc-pV(n+d)Z for H, B to F and Al to Cl, cc-pwCVnZ for the d block, and aug-cc-pwCVnZ less its highest diffuse shell for the heavier p block, with core potentials from Cu on. The d block's outer cores and the heavier p block's d shells are correlated, and other cores are frozen. On 14 small reactions of ours, the local approximation was 0.014 eV (0.6% of their mean size) from canonical CCSD(T) on average, and at most 0.04 eV (3%), and bound every complex a little too weakly.", "charges_and_bond_orders": "Charges, Wiberg's bond orders (both in intrinsic atomic orbitals) and frontier levels are ωB97M-V's in SMD. Atoms are numbered by their lines in that point's own structure, and angles are in degrees.", "free_energies": "A free energy adds to each method's energy the zero-point and thermal terms of a rigid rotor and harmonic oscillator, with Grimme's free-rotor entropy for soft modes, at 1 mol/L. Each state is the lowest arrangement that was found for it, with no symmetry number or entropy of conformers, so values are for one bond. Changes of conformer and of hydrogen bonds, the moves of protons away from an intermediate's centre or within the reactants' and products' complexes, and a metal's uptake of water are all taken to be fast.", "barriers_and_rates": "The barrier is the largest rise in free energy along the path, from the separate reactants, their complex, or any intermediate that is reached before that rise's top. B3LYP-D4, with estimated thermal terms, judges which minima off the path are so reached. But where such a minimum seemed deep enough to raise the barrier, and its way in lay within about 30 kJ/mol of that top, ωB97M-V at 25 °C settles it for all methods. Every method's barrier is along the path that is lowest by ωB97M-V, which needn't be its own lowest. Rates are Eyring's, with no tunnelling or recrossing. The continuum is that of pure water at 25 °C at every temperature, which is a rough stand-in for a hot or concentrated bath, and its own entropy is counted in the energy. Bringing molecules together costs a gas's entropy here, so a barrier from the separate reactants probably grows too fast with temperature, by roughly 15 kJ/mol in 100 K, and these rates give no reliable activation energy."}, "known_errors": "These calculations missed their check against measurements, in every method. On 31 measured rates of molecules in water, ωB97M-V's barriers are 13 kJ/mol (17%) off on average, which is over a hundredfold in rate. It orders 49 of 53 clearly different pairs of molecules' rates rightly, but its differences are about as far off as the measured ones are large. Against 19 etch rates of Si, Ge and their compounds, each taken as one site's barrier, it's 27 kJ/mol (30%) off, and orders only 16 of 21 clear pairs rightly, so it doesn't predict selectivities. Its 22 activation energies are 30 kJ/mol (51%) too low on average. No molecule tested an oxidation, fluoride's attack on Si, or any bond of Si or Ge but Si–O, and nothing tested HfO₂, ZrO₂, a low-k film or any III–V compound but AlN. For Si–O bonds, ωB97M-V's barriers are 13 kJ/mol (19%) too high on average for four methylsiloxanes with H₃O⁺ and OH⁻, but 30 (30%) too low against six etch rates of silica. In our own tests, three new searches in place of the one, with an earlier and less thorough way of following them up, moved 102 barriers by 4 kJ/mol (6%) on average, 13 of them by over 10, and by at most 26. Converging and vibrating the structures again in a triple-zeta basis on every atom moved 21 smaller cases' barriers by 1.2 kJ/mol (1.4%) on average, and by at most 4. The forces leave out the grid's response. Adding it, on a finer grid, moved 34 structures' free energies by 0.3 kJ/mol on average (0.4% of a typical barrier), and by at most 3.", "separate_reactants": {"about": "The zero of every level is the cluster alone at 1 mol/L, and the etchant together with its waters at 1 mol/L, each in the continuum.", "cluster": {"centre": "Si2", "centre's_charge": 1.96, "centre's_neighbours": [{"atoms": "Si2–O6", "group": "O(Si), which leaves", "length_ang": 1.675, "bond_order": 0.67, "charge": -1.05, "hydrogen_bonds_accepted": 0}, {"atoms": "Si2–O1", "group": "OH", "length_ang": 1.617, "bond_order": 0.8, "charge": -0.89, "hydrogen_bonds_accepted": 0, "angle_from_the_leaving_atom": 117}, {"atoms": "Si2–O3", "group": "OH", "length_ang": 1.615, "bond_order": 0.79, "charge": -0.9, "hydrogen_bonds_accepted": 0, "angle_from_the_leaving_atom": 112}, {"atoms": "Si2–O4", "group": "O(Si)", "length_ang": 1.676, "bond_order": 0.67, "charge": -1.05, "hydrogen_bonds_accepted": 0, "angle_from_the_leaving_atom": 89}], "highest_filled_eV": -11.445, "lowest_empty_eV": 0.662}, "etchant_with_its_waters": {"molecules": "HF₂⁻ + HF + 3 H₂O", "highest_filled_eV": -11.493}}, "mechanism": "associative: the centre takes a new group, and the bond breaks afterwards", "lowest_path_found": [{"point": "the reactants' complex", "molecules": "Si₂H₄O₄ + HF₂⁻ + HF + 3 H₂O", "free_energy_at_25_C_kJ_per_mol": {"ωB97M-V": 6.0, "PBE0-D3(BJ)": 0.3, "r²SCAN-D4": -4.9, "LC-ωPBE-D3(BJ)": 9.2, "ωB97M-V in C-PCM": 7.1}, "energy_without_thermal_terms_by_ωB97M-V_kJ_per_mol": -58.4, "centre": "Si2", "centre's_charge": 1.93, "centre's_neighbours": [{"atoms": "Si2–O6", "group": "O(Si), which leaves", "length_ang": 1.702, "bond_order": 0.61, "charge": -1.03, "hydrogen_bonds_accepted": 1}, {"atoms": "Si2–O1", "group": "OH", "length_ang": 1.601, "bond_order": 0.84, "charge": -0.93, "hydrogen_bonds_accepted": 0, "angle_from_the_leaving_atom": 113}, {"atoms": "Si2–O3", "group": "OH", "length_ang": 1.605, "bond_order": 0.83, "charge": -0.93, "hydrogen_bonds_accepted": 0, "angle_from_the_leaving_atom": 113}, {"atoms": "Si2–O4", "group": "O(Si)", "length_ang": 1.679, "bond_order": 0.67, "charge": -1.05, "hydrogen_bonds_accepted": 0, "angle_from_the_leaving_atom": 88}]}, {"point": "saddle 1", "what": "Between the two ends of its descents, Si2–F8 forms.", "unstable_mode_per_cm": "176i", "that_mode_mostly_changes": ["Si2–F8", "O11–H17"], "free_energy_at_25_C_kJ_per_mol": {"ωB97M-V": 23.2, "PBE0-D3(BJ)": 24.8, "r²SCAN-D4": 13.4, "LC-ωPBE-D3(BJ)": 30.3, "ωB97M-V in C-PCM": 29.7}, "energy_without_thermal_terms_by_ωB97M-V_kJ_per_mol": -44.6, "centre": "Si2", "centre's_charge": 1.91, "centre's_neighbours": [{"atoms": "Si2–O6", "group": "O(Si), which leaves", "length_ang": 1.714, "bond_order": 0.61, "charge": -1.06, "hydrogen_bonds_accepted": 0}, {"atoms": "Si2–O1", "group": "OH", "length_ang": 1.631, "bond_order": 0.77, "charge": -0.9, "hydrogen_bonds_accepted": 0, "angle_from_the_leaving_atom": 102}, {"atoms": "Si2–O3", "group": "OH", "length_ang": 1.612, "bond_order": 0.81, "charge": -0.92, "hydrogen_bonds_accepted": 0, "angle_from_the_leaving_atom": 109}, {"atoms": "Si2–O4", "group": "O(Si)", "length_ang": 1.694, "bond_order": 0.65, "charge": -1.02, "hydrogen_bonds_accepted": 1, "angle_from_the_leaving_atom": 87}, {"atoms": "Si2–F8", "group": "F", "length_ang": 2.41, "bond_order": 0.14, "charge": -0.62, "hydrogen_bonds_accepted": 1, "angle_from_the_leaving_atom": 165}], "other_changing_bonds": [{"atoms": "O11–H17", "length_ang": 1.177, "bond_order": 0.45}]}, {"point": "intermediate 1", "what": "an adduct", "molecules": "Si₂H₄O₄F⁻ + HF + F⁻ + H₃O⁺ + 2 H₂O", "free_energy_at_25_C_kJ_per_mol": {"ωB97M-V": -23.5, "PBE0-D3(BJ)": -26.6, "r²SCAN-D4": -38.1, "LC-ωPBE-D3(BJ)": -20.7, "ωB97M-V in C-PCM": -20.0}, "energy_without_thermal_terms_by_ωB97M-V_kJ_per_mol": -99.5, "centre": "Si2", "centre's_charge": 1.91, "centre's_neighbours": [{"atoms": "Si2–O6", "group": "O(Si), which leaves", "length_ang": 1.844, "bond_order": 0.46, "charge": -1.02, "hydrogen_bonds_accepted": 1}, {"atoms": "Si2–O1", "group": "OH", "length_ang": 1.678, "bond_order": 0.68, "charge": -0.87, "hydrogen_bonds_accepted": 1, "angle_from_the_leaving_atom": 90}, {"atoms": "Si2–O3", "group": "OH", "length_ang": 1.676, "bond_order": 0.68, "charge": -0.88, "hydrogen_bonds_accepted": 1, "angle_from_the_leaving_atom": 91}, {"atoms": "Si2–O4", "group": "O(Si)", "length_ang": 1.713, "bond_order": 0.64, "charge": -1.05, "hydrogen_bonds_accepted": 0, "angle_from_the_leaving_atom": 82}, {"atoms": "Si2–F8", "group": "F", "length_ang": 1.698, "bond_order": 0.52, "charge": -0.64, "hydrogen_bonds_accepted": 0, "angle_from_the_leaving_atom": 173}]}, {"point": "saddle 2", "what": "Between the two ends of its descents, Si2–O6 breaks and H23 moves from O12 to O6.", "unstable_mode_per_cm": "391i", "that_mode_mostly_changes": ["O6–H23", "O12–H23"], "free_energy_at_25_C_kJ_per_mol": {"ωB97M-V": -29.9, "PBE0-D3(BJ)": -27.8, "r²SCAN-D4": -43.2, "LC-ωPBE-D3(BJ)": -22.1, "ωB97M-V in C-PCM": -23.3}, "energy_without_thermal_terms_by_ωB97M-V_kJ_per_mol": -103.9, "note": "By ωB97M-V, with the thermal terms, it lies under a neighbouring minimum, and so is no barrier from that side.", "centre": "Si2", "centre's_charge": 1.92, "centre's_neighbours": [{"atoms": "Si2–O6", "group": "O(Si), which leaves", "length_ang": 2.006, "bond_order": 0.34, "charge": -0.96, "hydrogen_bonds_accepted": 1}, {"atoms": "Si2–O1", "group": "OH", "length_ang": 1.65, "bond_order": 0.73, "charge": -0.91, "hydrogen_bonds_accepted": 1, "angle_from_the_leaving_atom": 91}, {"atoms": "Si2–O3", "group": "OH", "length_ang": 1.669, "bond_order": 0.69, "charge": -0.88, "hydrogen_bonds_accepted": 1, "angle_from_the_leaving_atom": 87}, {"atoms": "Si2–O4", "group": "O(Si)", "length_ang": 1.69, "bond_order": 0.67, "charge": -1.05, "hydrogen_bonds_accepted": 0, "angle_from_the_leaving_atom": 78}, {"atoms": "Si2–F8", "group": "F", "length_ang": 1.669, "bond_order": 0.54, "charge": -0.63, "hydrogen_bonds_accepted": 0, "angle_from_the_leaving_atom": 173}], "other_changing_bonds": [{"atoms": "O6–H23", "length_ang": 1.245, "bond_order": 0.38}, {"atoms": "O12–H23", "length_ang": 1.165, "bond_order": 0.46}]}, {"point": "the products' complex", "molecules": "Si₂H₅O₄F + HF₂⁻ + 3 H₂O", "free_energy_at_25_C_kJ_per_mol": {"ωB97M-V": -111.0, "PBE0-D3(BJ)": -109.0, "r²SCAN-D4": -119.4, "LC-ωPBE-D3(BJ)": -103.2, "ωB97M-V in C-PCM": -108.7}, "energy_without_thermal_terms_by_ωB97M-V_kJ_per_mol": -180.2, "centre": "Si2", "centre's_charge": 2.0, "centre's_neighbours": [{"atoms": "Si2–O6", "group": "OH(Si), which leaves", "length_ang": 3.762, "bond_order": 0, "charge": -0.94, "hydrogen_bonds_accepted": 0}, {"atoms": "Si2–O1", "group": "OH", "length_ang": 1.614, "bond_order": 0.8, "charge": -0.94, "hydrogen_bonds_accepted": 0}, {"atoms": "Si2–O3", "group": "OH", "length_ang": 1.622, "bond_order": 0.77, "charge": -0.92, "hydrogen_bonds_accepted": 1}, {"atoms": "Si2–O4", "group": "O(Si)", "length_ang": 1.613, "bond_order": 0.74, "charge": -1.02, "hydrogen_bonds_accepted": 0}, {"atoms": "Si2–F9", "group": "F", "length_ang": 1.612, "bond_order": 0.62, "charge": -0.59, "hydrogen_bonds_accepted": 0}]}], "barrier": {"at_25_C_kJ_per_mol": {"ωB97M-V": 23.2, "PBE0-D3(BJ)": 24.8, "r²SCAN-D4": 18.3, "LC-ωPBE-D3(BJ)": 30.3, "ωB97M-V in C-PCM": 29.7}, "range_over_the_methods_kJ_per_mol": 12.0, "that_range_as_percent_of_ωB97M-V's_barrier": 52, "by_ωB97M-V_it_runs": "from the separate reactants to saddle 1", "its_parts_by_ωB97M-V_kJ_per_mol": {"energy_in_a_vacuum": -100.3, "the_continuum": 55.8, "zero_point_energy": 9.4, "thermal_enthalpy": -3.1, "minus_T_times_entropy": 61.5}, "the_same_rise_by_the_structures'_B3LYP-D4_kJ_per_mol": 21.6}, "rates": [{"celsius": 25, "barrier_by_ωB97M-V_kJ_per_mol": 23.2, "log10_of_the_rate_per_second_with_1_mol_per_L_of_etchant": {"ωB97M-V": 8.7, "PBE0-D3(BJ)": 8.4, "r²SCAN-D4": 9.6, "LC-ωPBE-D3(BJ)": 7.5, "ωB97M-V in C-PCM": 7.6}, "log10_of_the_dilute_rate_constant_from_the_separate_reactants_by_ωB97M-V_L_per_mol_s": 8.7}, {"celsius": 80, "barrier_by_ωB97M-V_kJ_per_mol": 34.6, "log10_of_the_rate_per_second_with_1_mol_per_L_of_etchant": {"ωB97M-V": 7.8, "PBE0-D3(BJ)": 7.5, "r²SCAN-D4": 9.2, "LC-ωPBE-D3(BJ)": 6.7, "ωB97M-V in C-PCM": 6.8}}], "net_reaction": {"about": "That bond's reaction with the neutral reagent, between separate molecules in the continuum with no explicit water, each at 1 mol/L but for water, which is pure. Against eight measured equilibria, ωB97M-V's net reactions are 28 kJ/mol (109%) too favourable for the four in which HF replaces a borate's OH, and 6 (47%) off on average for the rest. Against the NBS tables (Wagman et al., J. Phys. Chem. Ref. Data 11, Suppl. 2, 1982), ωB97M-V in SMD hydrates a lone HF 14 kJ/mol (43%) too weakly, and a water 4 kJ/mol (16%) too strongly, which by itself makes the side with HF too high.", "smiles": "F + O[Si]1(O)O[SiH2]O1 >> O[SiH2]O[Si](O)(O)F", "free_energy_at_25_C_kJ_per_mol": {"ωB97M-V": -117.2, "PBE0-D3(BJ)": -114.9, "r²SCAN-D4": -122.8, "LC-ωPBE-D3(BJ)": -114.6, "CCSD(T)": -118.9, "ωB97M-V in C-PCM": -117.9}, "energy_without_thermal_terms_by_ωB97M-V_kJ_per_mol": -151.2}, "other_saddles_or_held_points": {"about": "These are the structures' own B3LYP-D4 energies, with no thermal terms, above the reactants' complex. None is on the paths above.", "list": [{"between": ["intermediate 1", "an adduct"], "is_a_saddle": true, "energy_kJ_per_mol": -12.3, "changing_bonds_ang": ["O–H 1.13", "F–H 1.22", "F–H 1.08", "O–H 1.30"]}, {"between": ["the products' complex", "an adduct"], "is_a_saddle": true, "energy_kJ_per_mol": -8.4, "changing_bonds_ang": ["O–H 1.22", "Si–O 1.90", "O–H 1.20"]}]}, "starts_in_the_search": 8130, "series": ["Si(OH)₂ in a ring of O and SiH₂, in which what changes is the ring's size", "Si(OH)₂–O in the ring Si(OH)₂O(SiH₂O) with each etchant"], "structures_ang": {"the separate cluster": ["O -1.271 0.825 1.403", "Si -0.154 -0.084 0.666", "O 0.462 -1.103 1.757", "O 0.996 0.753 -0.220", "Si 0.536 -0.027 -1.648", "O -0.622 -0.862 -0.741", "H -1.728 1.535 0.924", "H 0.247 -1.018 2.699", "H -0.051 0.883 -2.644", "H 1.585 -0.902 -2.197"], "the reactants' complex": ["O 1.589 -0.777 -1.155", "Si 1.739 0.000 0.238", "O 1.166 1.498 0.288", "O 3.307 -0.071 0.834", "Si 2.835 -0.985 2.168", "O 1.257 -0.933 1.578", "F -2.427 -1.386 -1.379", "F -0.922 2.127 -3.101", "F -1.004 2.300 -0.785", "O -0.325 -0.557 -2.893", "O -2.464 0.358 0.229", "O -1.281 -0.449 2.510", "H 0.843 -0.634 -1.826", "H 0.328 1.804 -0.170", "H 3.409 -2.341 2.178", "H 3.002 -0.280 3.450", "H -0.967 2.232 -2.071", "H -2.441 -0.610 -0.644", "H -0.529 0.384 -3.079", "H -1.118 -0.895 -2.419", "H -2.023 0.066 1.075", "H -1.928 1.114 -0.127", "H -0.360 -0.698 2.264", "H -1.687 -1.267 2.837"], "saddle 1": ["O 3.454 -0.334 -0.033", "Si 1.986 -0.461 -0.731", "O 1.269 -1.891 -0.530", "O 0.999 0.905 -0.898", "Si 1.391 1.074 -2.534", "O 2.366 -0.269 -2.391", "F -1.239 -2.195 0.052", "F 1.446 -0.105 1.590", "F -2.663 -0.882 -1.241", "O -1.658 1.532 -0.311", "O -0.634 -0.974 2.247", "O -2.226 1.125 2.299", "H 3.424 -0.378 0.936", "H 0.297 -1.990 -0.338", "H 2.119 2.323 -2.823", "H 0.227 0.890 -3.420", "H 0.412 -0.536 1.932", "H -2.038 -1.481 -0.676", "H -2.098 0.753 -0.708", "H -0.701 1.335 -0.412", "H -1.260 -0.189 2.344", "H -0.954 -1.486 1.450", "H -2.039 1.382 1.355", "H -1.878 1.851 2.839"], "intermediate 1": ["O -0.998 -0.814 1.458", "Si 0.593 -0.379 1.768", "O 1.766 -0.864 0.673", "O 0.983 0.710 3.032", "Si 0.756 2.111 2.158", "O 0.350 1.200 0.847", "F -0.861 -2.390 -2.266", "F 0.848 -1.720 2.777", "F -2.097 1.313 -2.160", "O -2.227 -0.961 -0.955", "O 1.368 -0.805 -2.068", "O 0.210 1.515 -1.678", "H -1.255 -1.652 1.873", "H 0.628 -1.435 -2.213", "H -0.336 2.955 2.687", "H 1.993 2.906 1.997", "H -2.237 -0.065 -1.405", "H 2.175 -1.715 0.895", "H -0.876 1.441 -1.932", "H -1.776 -0.834 -0.080", "H 0.652 0.655 -1.973", "H 1.563 -0.877 -1.104", "H 0.267 1.455 -0.657", "H -1.487 -1.753 -1.673"], "saddle 2": ["O -1.172 -0.898 1.086", "Si 0.420 -1.110 1.467", "O 1.444 -1.673 0.276", "O 1.083 -0.400 2.849", "Si 1.451 1.126 2.292", "O 0.843 0.741 0.817", "F -2.368 1.500 0.605", "F 0.184 -2.601 2.176", "F -1.917 1.671 -1.655", "O -1.820 -1.092 -1.803", "O 0.910 -0.979 -2.369", "O 0.643 1.484 -1.464", "H -1.493 0.016 0.928", "H -0.064 -1.127 -2.326", "H 0.709 2.184 3.008", "H 2.903 1.401 2.310", "H -1.941 -0.119 -1.856", "H 1.583 -2.632 0.306", "H -0.340 1.640 -1.597", "H -1.668 -1.247 -0.851", "H 0.825 0.614 -1.942", "H 1.212 -1.287 -1.484", "H 0.759 1.179 -0.346", "H -2.188 1.609 -0.427"], "the products' complex": ["O 1.157 -0.388 -1.763", "Si 0.970 1.068 -1.090", "O -0.563 1.427 -0.699", "O 1.896 1.331 0.204", "Si 2.471 0.887 1.681", "O 2.367 -0.728 1.906", "F -0.251 -2.353 -0.880", "F -2.396 -2.086 -1.693", "F 1.495 2.104 -2.207", "O -1.455 0.686 1.833", "O -0.080 -1.718 1.729", "O -2.562 0.570 -2.166", "H 0.632 -1.166 -1.421", "H -1.316 1.126 -1.296", "H 3.901 1.246 1.742", "H 1.681 1.630 2.690", "H -1.419 -2.224 -1.319", "H -0.172 -1.990 0.786", "H -1.157 1.041 0.965", "H -1.049 1.269 2.492", "H 1.454 -1.147 1.869", "H -0.624 -0.899 1.809", "H -2.552 -0.409 -2.056", "H -2.427 0.720 -3.115"]}, "run_times": ["search by a learned potential (OrbMol-v2) plus a model of solvation (24 atoms): 691 s on 32 vCPUs (AMD EPYC).", "convergence of saddles, with the descents to their ends, by B3LYP-D4 in C-PCM water, in PySCF, 4 runs (24 atoms): 545 to 716 s each on 8 vCPUs (AMD EPYC).", "relaxation of the lowest candidates by B3LYP-D4 in C-PCM water, in PySCF, 5 runs (24 atoms): 49 to 422 s each on 8 vCPUs (AMD EPYC).", "vibrations by B3LYP-D4 in C-PCM water, in PySCF, 5 runs (24 atoms): 562 to 989 s each on 16 vCPUs (AMD EPYC, Intel Xeon).", "def2-TZVPD single points in PySCF, in four functionals in SMD water, and in ωB97M-V also in C-PCM and a vacuum, 12 runs (2 to 24 atoms): 11 to 1,176 s each on 4 vCPUs (AMD EPYC).", "search by a learned potential (OrbMol-v2) plus a model of solvation, 2 runs (2 to 10 atoms): 11 to 257 s each on 4 vCPUs (AMD EPYC).", "relaxation of the lowest candidates by B3LYP-D4 in C-PCM water, in PySCF, 4 runs (2 to 14 atoms): 12 to 296 s each on 4 vCPUs (AMD EPYC, Intel Xeon).", "vibrations by B3LYP-D4 in C-PCM water, in PySCF, 4 runs (2 to 14 atoms): 7 to 317 s each on 4 vCPUs (AMD EPYC, Intel Xeon).", "search by a learned potential (OrbMol-v2) plus a model of solvation, 2 runs (12 to 14 atoms): 95 to 416 s each on 16 vCPUs (AMD EPYC)."]}